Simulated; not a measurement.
{"series": "Responses to fields and strains: Fluorite oxides with 2 La on cation sites and 2 Ta on cation sites, in a cell of 32 formula units, as a (001) film at 0% strain", "what_changes": "the host", "about": "These values are gathered from the members' own records, and the series may have further members that aren't given here. A pair of members is compared in the methods that have both. The methods disagree on it if two put it in opposite orders, each by more than any stated margin, and it's otherwise too close to tell if one is within that margin. Signs are counted likewise. A percentage is null where the mean size is within the margin. Agreement between methods doesn't show that they're right.", "quantities": [{"quantity": "the polar phase's static permittivity normal to the film", "methods_and_checks": ["DFT, for one domain at 0 K, from structures that the learned potential PET-MAD proposed. Each functional has its own relaxations. Against measurements, the static permittivity of stress-free cells in r²SCAN+rVV10 had errors of −31 to +145% (8 values) in HfO2 and its alloys and −11 to +27% (6 values) in ZrO2 and its alloys."], "members": [{"member": "Hf0.5Zr0.5O2", "r²SCAN+rVV10": 26.0, "r²SCAN": 27.0, "PBEsol": 26.9, "LDA": 25.2}, {"member": "HfO2", "r²SCAN+rVV10": 23.3, "r²SCAN": 24.3, "PBEsol": 24.3, "LDA": 22.8}, {"member": "ZrO2", "r²SCAN+rVV10": 29.2, "r²SCAN": 30.4, "PBEsol": 29.9, "LDA": 28.0}], "agreement": {"margin": 0.3, "all methods": {"on_each_member's_sign": {"agree": 3, "disagree": 0}, "on_each_pair's_order": {"agree": 3, "disagree": 0}}, "r²SCAN against r²SCAN+rVV10": {"on_each_member's_sign": {"agree": 3, "disagree": 0}, "on_each_pair's_order": {"agree": 3, "disagree": 0}, "mean_difference": 1.07, "mean_absolute_difference_as_percent_of_the_mean_size": 4.1, "mean_absolute_difference_in_changes_between_members_as_percent_of_their_mean_size": 3.4}, "PBEsol against r²SCAN+rVV10": {"on_each_member's_sign": {"agree": 3, "disagree": 0}, "on_each_pair's_order": {"agree": 3, "disagree": 0}, "mean_difference": 0.867, "mean_absolute_difference_as_percent_of_the_mean_size": 3.3, "mean_absolute_difference_in_changes_between_members_as_percent_of_their_mean_size": 5.1}, "LDA against r²SCAN+rVV10": {"on_each_member's_sign": {"agree": 3, "disagree": 0}, "on_each_pair's_order": {"agree": 3, "disagree": 0}, "mean_difference": -0.833, "mean_absolute_difference_as_percent_of_the_mean_size": 3.2, "mean_absolute_difference_in_changes_between_members_as_percent_of_their_mean_size": 11.9}}}, {"quantity": "the polar phase's e33, in C/m²", "methods_and_checks": ["DFT, for one domain at 0 K, from structures that the learned potential PET-MAD proposed. Each functional has its own relaxations. Signs are for an axis along the polarisation, as counted from the fluorite structure. This quantity wasn't checked against measurements in HfO2 or ZrO2."], "members": [{"member": "Hf0.5Zr0.5O2", "r²SCAN+rVV10": -1.69, "r²SCAN": -1.55, "PBEsol": -1.57, "LDA": -1.75}, {"member": "HfO2", "r²SCAN+rVV10": -1.56, "r²SCAN": -1.45, "PBEsol": -1.47, "LDA": -1.61}, {"member": "ZrO2", "r²SCAN+rVV10": -1.89, "r²SCAN": -1.69, "PBEsol": -1.73, "LDA": -1.97}], "agreement": {"margin": 0.015, "all methods": {"on_each_member's_sign": {"agree": 3, "disagree": 0}, "on_each_pair's_order": {"agree": 3, "disagree": 0}}, "r²SCAN against r²SCAN+rVV10": {"on_each_member's_sign": {"agree": 3, "disagree": 0}, "on_each_pair's_order": {"agree": 3, "disagree": 0}, "mean_difference": 0.15, "mean_absolute_difference_as_percent_of_the_mean_size": 8.8, "mean_absolute_difference_in_changes_between_members_as_percent_of_their_mean_size": 27.3}, "PBEsol against r²SCAN+rVV10": {"on_each_member's_sign": {"agree": 3, "disagree": 0}, "on_each_pair's_order": {"agree": 3, "disagree": 0}, "mean_difference": 0.123, "mean_absolute_difference_as_percent_of_the_mean_size": 7.2, "mean_absolute_difference_in_changes_between_members_as_percent_of_their_mean_size": 21.2}, "LDA against r²SCAN+rVV10": {"on_each_member's_sign": {"agree": 3, "disagree": 0}, "on_each_pair's_order": {"agree": 3, "disagree": 0}, "mean_difference": -0.0633, "mean_absolute_difference_as_percent_of_the_mean_size": 3.7, "mean_absolute_difference_in_changes_between_members_as_percent_of_their_mean_size": 9.1}}}, {"quantity": "the polar phase's d33 with its plane clamped, in pm/V", "methods_and_checks": ["DFT, for one domain at 0 K, from structures that the learned potential PET-MAD proposed. Each functional has its own relaxations. Signs are for an axis along the polarisation, as counted from the fluorite structure. This quantity wasn't checked against measurements in HfO2 or ZrO2."], "members": [{"member": "Hf0.5Zr0.5O2", "r²SCAN+rVV10": -4.74, "r²SCAN": -4.3, "PBEsol": -4.52, "LDA": -4.91}, {"member": "HfO2", "r²SCAN+rVV10": -4.19, "r²SCAN": -3.85, "PBEsol": -4.09, "LDA": -4.36}, {"member": "ZrO2", "r²SCAN+rVV10": -5.48, "r²SCAN": -4.8, "PBEsol": -5.11, "LDA": -5.71}], "agreement": {"margin": 0.05, "all methods": {"on_each_member's_sign": {"agree": 3, "disagree": 0}, "on_each_pair's_order": {"agree": 3, "disagree": 0}}, "r²SCAN against r²SCAN+rVV10": {"on_each_member's_sign": {"agree": 3, "disagree": 0}, "on_each_pair's_order": {"agree": 3, "disagree": 0}, "mean_difference": 0.487, "mean_absolute_difference_as_percent_of_the_mean_size": 10.1, "mean_absolute_difference_in_changes_between_members_as_percent_of_their_mean_size": 26.4}, "PBEsol against r²SCAN+rVV10": {"on_each_member's_sign": {"agree": 3, "disagree": 0}, "on_each_pair's_order": {"agree": 3, "disagree": 0}, "mean_difference": 0.23, "mean_absolute_difference_as_percent_of_the_mean_size": 4.8, "mean_absolute_difference_in_changes_between_members_as_percent_of_their_mean_size": 20.9}, "LDA against r²SCAN+rVV10": {"on_each_member's_sign": {"agree": 3, "disagree": 0}, "on_each_pair's_order": {"agree": 3, "disagree": 0}, "mean_difference": -0.19, "mean_absolute_difference_as_percent_of_the_mean_size": 4.0, "mean_absolute_difference_in_changes_between_members_as_percent_of_their_mean_size": 4.7}}}, {"quantity": "the tetragonal phase's static permittivity normal to the film, with its fourfold axis in the film's plane", "methods_and_checks": ["DFT, for one domain at 0 K, from structures that the learned potential PET-MAD proposed. Each functional has its own relaxations. Against measurements, the static permittivity of stress-free cells in r²SCAN+rVV10 had errors of −31 to +145% (8 values) in HfO2 and its alloys and −11 to +27% (6 values) in ZrO2 and its alloys."], "members": [{"member": "Hf0.5Zr0.5O2", "note": "In r²SCAN+rVV10, r²SCAN and PBEsol the tetragonal cell has distorted with the cell's own period, and only 46 to 68% of the Hf and Zr that could have eight bonds keep them. That can halve its permittivity. The other methods are in a less distorted form. The tetragonal phase's atoms moved further after its cell was relaxed, which leaves a stress of 0.5 GPa in r²SCAN.", "r²SCAN+rVV10": 68.7, "PBEsol": 67.0, "LDA": 52.3}, {"member": "HfO2", "note": "In every method the tetragonal cell has distorted with the cell's own period, and only 36 to 46% of the Hf and Zr that could have eight bonds keep them. That can halve its permittivity.", "r²SCAN+rVV10": 36.6, "r²SCAN": 38.6, "PBEsol": 38.6, "LDA": 38.4}, {"member": "ZrO2", "r²SCAN+rVV10": 79.3, "r²SCAN": 80.7, "PBEsol": 102.0, "LDA": 66.8}]}, {"quantity": "the monoclinic phase's static permittivity normal to the film, with its long axis (when stress-free) along the film's normal and its twofold axis in the film's plane", "methods_and_checks": ["DFT, for one domain at 0 K, from structures that the learned potential PET-MAD proposed. Each functional has its own relaxations. Against measurements, the static permittivity of stress-free cells in r²SCAN+rVV10 had errors of −31 to +145% (8 values) in HfO2 and its alloys and −11 to +27% (6 values) in ZrO2 and its alloys."], "members": [{"member": "Hf0.5Zr0.5O2", "r²SCAN+rVV10": 16.5, "r²SCAN": 17.0, "PBEsol": 17.1, "LDA": 16.2}, {"member": "HfO2", "r²SCAN+rVV10": 15.6, "r²SCAN": 16.1, "PBEsol": 16.3, "LDA": 15.4}, {"member": "ZrO2", "r²SCAN+rVV10": 17.4, "r²SCAN": 17.8, "PBEsol": 17.9, "LDA": 16.8}], "agreement": {"margin": 0.2, "all methods": {"on_each_member's_sign": {"agree": 3, "disagree": 0}, "on_each_pair's_order": {"agree": 3, "disagree": 0}}, "r²SCAN against r²SCAN+rVV10": {"on_each_member's_sign": {"agree": 3, "disagree": 0}, "on_each_pair's_order": {"agree": 3, "disagree": 0}, "mean_difference": 0.467, "mean_absolute_difference_as_percent_of_the_mean_size": 2.8, "mean_absolute_difference_in_changes_between_members_as_percent_of_their_mean_size": 5.6}, "PBEsol against r²SCAN+rVV10": {"on_each_member's_sign": {"agree": 3, "disagree": 0}, "on_each_pair's_order": {"agree": 3, "disagree": 0}, "mean_difference": 0.6, "mean_absolute_difference_as_percent_of_the_mean_size": 3.6, "mean_absolute_difference_in_changes_between_members_as_percent_of_their_mean_size": 11.1}, "LDA against r²SCAN+rVV10": {"on_each_member's_sign": {"agree": 3, "disagree": 0}, "on_each_pair's_order": {"agree": 3, "disagree": 0}, "mean_difference": -0.367, "mean_absolute_difference_as_percent_of_the_mean_size": 2.2, "mean_absolute_difference_in_changes_between_members_as_percent_of_their_mean_size": 22.2}}}]}